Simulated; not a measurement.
{"formula": "CrTiAsO6", "space_group": "P-31c", "property": "band gap and magnetic moments under pressure", "method": {"name": "r²SCAN+U (U = 1 eV on Cr and 1.4 eV on Ti), from cells of slightly less and more volume with the shape and atoms relaxed, at 0 K", "program": "dft", "known_error": "In our tests of r²SCAN on nine mostly stiff crystals without moments, the gap's dE/d ln V was on average 1.0 eV from the measured one and its dE/dP 7 meV per GPa, though a soft crystal's error per GPa can be many times that, and those tests say nothing of a magnet's slopes."}, "notes": ["The remaining notes are on the crystal's structure and ground state.", "In our tests on oxides, the gap in r²SCAN with a U missed measured ones by 0.5 eV on average, and was about as often too wide as too narrow.", "r²SCAN+U can choose the wrong magnetic order, or give one to a crystal that really has none."], "caution": "Some of these results are doubtful; see the notes after them.", "values": {"gap_slope_with_pressure_meV_per_GPa": null, "gap_slope_with_log_volume_eV": null, "least_direct_gap_slope_with_log_volume_eV": null, "log_moment_slope_with_log_volume": 0.25, "hydrostatic_bulk_modulus_GPa": 205}, "structure": {"cell": {"a": 4.88, "c": 8.569}, "sites": [["Cr", "2b", 0, 0, 0], ["Ti", "2c", "1/3", "2/3", 0.25], ["As", "2d", "2/3", "1/3", 0.25], ["O", "12i", 0.0183, 0.3558, 0.6316]], "relaxed_in": "r²SCAN+U (U = 1 eV on Cr and 1.4 eV on Ti)", "starting_structure": "a calculated one from the Alexandria database"}, "ground_state": {"method": "r²SCAN+U", "program": "dft", "energy_above_hull_meV_per_atom": 84, "band_gap_eV": 2.54, "magnetic_order": "antiferromagnetic"}, "notes_on_the_results": {"notes": ["With 2% less and more volume (steps of 0.02 in ln V), and the shape and atoms relaxed, in the same magnetic order, the pressure changes by +4.30 and −3.91 GPa, which is a bulk modulus of 205 GPa. Each 1% of volume changes a by 0.24% and c by 0.51%.", "The r²SCAN+U gap changes by +56 meV when squeezed and by −78 meV when stretched. Those make no single slope. The squeezed side alone gives a dE/d ln V of −2.79 eV and the stretched side −3.90, and neither counts as a result.", "The least direct gap changes by +25 meV when squeezed and by −66 meV when stretched. Those make no single slope. The squeezed side alone gives a dE/d ln V of −1.26 eV and the stretched side −3.31, and neither counts as a result.", "The integral of the spin density's size, which is 0.35 μB per atom, changes by −0.48% when squeezed and by +0.51% when stretched, so d ln m/d ln V is 0.25."]}, "run_times": {"this_property": ["r²SCAN+U relaxation in a fixed cell, 7 runs (36 atoms, 108 k-points, spin-polarised): from 52 s (2 steps) to 1.8 min (3 steps) on 16 vCPUs (AMD EPYC), summing to 9.7 min.", "r²SCAN+U single point with band energies, 3 runs (36 atoms, 108 k-points, spin-polarised): from 70 s to 90 s (both of those: bands at 58 k-points) on 16 vCPUs (AMD EPYC), summing to 3.9 min.", "Together these used 3.6 vCPU-hours."]}}